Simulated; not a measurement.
{"formula": "Rb3Ce2PaS6", "space_group": "C2/m", "property": "relaxed structure and formation energy", "method": {"name": "r²SCAN+rVV10", "program": "dft", "known_error": "On compounds of Pa to Cm in our tests, with or without rVV10, it missed over 50 measured formation enthalpies by 0.07 to 0.08 eV per atom and 147 volumes by 2.2% on average. Its competing phases and elements may have used any of our builds. Put on one zero, their energies agreed within 0.13 meV per atom in nine of ten, but about one magnetic run in fifty ended in another state."}, "notes": ["A learned potential took the relaxation's first steps, and DFT finished it. No distortion of lower symmetry was looked for, except any that an order of spins or orbitals brings, so the crystal may be unstable against one.", "The values with spin–orbit coupling rest on a further run, with no atom moved and the spins started along c. All the others leave it out. With Pa to Cm we haven't tested the coupling's effect on the formation energy against measurement, and it can differ much between functionals and between programs.", "The hull is built from a list of measured and predicted phases of these elements, in the same method. Most of those were relaxed by a learned potential and then loosely by DFT, which in a few left the potential's cell as it was.", "In our tests the cohesive energies of Th to Cm missed by up to 1 eV per atom.", "The states at the Fermi level are averaged over about 0.1 eV.", "A label such as Rb1 counts that element's sites, in the structure's order.", "The formation energy is relative to bcc Rb, fcc Ce, tetragonal Pa and orthorhombic S₈.", "Our list of phases has no other structure of this formula, so none was compared.", "Few compounds of Pa have been made, so a missing competing phase is likelier than usual.", "r²SCAN leaves the 4f electron of trivalent Ce at the Fermi level, which can make an insulator a metal. A partly filled 4f shell has several states in r²SCAN, and a calculation can end in one that is up to 0.1 eV per atom above the lowest.", "A partly filled 5f shell has several states in r²SCAN, and a calculation can end in one that is up to 0.1 eV per atom above the lowest, with another gap and another ranking of the magnetic orders.", "The moments on protactinium are the spins alone, without the orbital moment, which opposes the spin and is usually as large or larger. The real moments on protactinium, and their order, may be quite different, or they may vanish.", "Protactinium has no stable isotope, so this crystal is radioactive.", "r²SCAN puts the filled 5f levels of protactinium too high and the empty ones too low, which can close a gap, and then makes its magnetic order unreliable.", "r²SCAN+rVV10 can give a metal moments that are too large, or that the real one lacks, and can choose the wrong order.", "The moment on Ce is the spin alone, without the orbital moment, which opposes the spin and is usually larger."], "caution": "Some of these results are doubtful; see the notes after them.", "structure": {"cell": {"a": 7.265, "b": 12.576, "c": 7.997, "beta": 107.66}, "sites": [["Rb", "2a", 0, 0, 0], ["Rb", "4g", 0, 0.3309, 0], ["Ce", "4h", 0, 0.1674, 0.5], ["Pa", "2d", 0, 0.5, 0.5], ["S", "4i", 0.2433, 0, 0.6997], ["S", "8j", 0.2283, 0.3392, 0.7003]], "relaxed_in": "r²SCAN+rVV10", "before_relaxation": {"source": "a calculated one from the Alexandria database", "space_group": "C2/m", "cell": {"a": 7.229, "b": 12.519, "c": 8.102, "beta": 107.31}, "sites": [["Rb", "2a", 0, 0, 0], ["Rb", "4g", 0, 0.3312, 0], ["Ce", "4h", 0, 0.1665, 0.5], ["Pa", "2d", 0, 0.5, 0.5], ["S", "4i", 0.2443, 0, 0.6968], ["S", "8j", 0.2262, 0.3392, 0.6963]]}}, "values": {"formation_energy_eV_per_atom": -1.978, "energy_above_hull_meV_per_atom": 28, "cohesive_energy_eV_per_atom": 5.02, "band_gap_eV": 0.0, "states_at_fermi_level_per_eV_per_atom": 0.57, "unenhanced_sommerfeld_coefficient_mJ_per_K2_per_mol_of_atoms": 1.34, "density_g_per_cm3": 4.58, "volume_Å3_per_atom": 29.01, "magnetic_order": "ferromagnetic", "kind_of_order_is_decided_in_this_method": false, "net_moment_μB_per_formula_unit": 3.96, "formation_energy_with_spin_orbit_eV_per_atom": -1.976, "band_gap_with_spin_orbit_eV": 0.0, "states_at_fermi_level_with_spin_orbit_per_eV_per_atom": 0.67, "dimensions_of_bonding": 3, "is_polar": false, "nearest_neighbours_Å": {"Pa–S": 2.79, "Ce–S": 2.89, "Rb–S": 3.3}, "neighbours": {"Rb1": "6 S (4 at 3.30 and 2 at 3.39 Å) [RbS₆ octahedron, angles 76 to 104°]", "Rb2": "6 S (2 at 3.30, 2 at 3.32 and 2 at 3.37 Å) [RbS₆ octahedron, angles 76 to 103°]", "Ce": "6 S (2 at 2.89 and 4 at 2.90 Å) [CeS₆ octahedron, angles 83 to 95°]", "Pa": "6 S (4 at 2.79 and 2 at 2.80 Å) [PaS₆ octahedron, angles 87 to 93°]", "S1": "1 Pa at 2.80 Å, 2 Ce at 2.90 Å and 3 Rb (2 at 3.32 and 1 at 3.39 Å)", "S2": "1 Pa at 2.79 Å, 2 Ce at 2.89 and 2.90 Å and 3 Rb (2 at 3.30 and 1 at 3.37 Å)"}, "lowest_mixture_of_other_formulas": [{"formula": "RbCeS2", "space_group": "R-3m", "share_of_atoms": 0.667, "formation_energy_eV_per_atom": -2.128, "structure_is_from": "the Materials Project"}, {"formula": "Rb2PaS3", "space_group": "C2/m", "share_of_atoms": 0.25, "formation_energy_eV_per_atom": -1.767, "structure_is_from": "Alexandria"}, {"formula": "PaS", "space_group": "Fm-3m", "share_of_atoms": 0.083, "formation_energy_eV_per_atom": -1.753, "structure_is_by_analogy": true}], "energy_above_that_mixture_meV_per_atom": 28}, "notes_on_the_results": {"notes": ["Through its 6 S, Ce shares edges with 3 Ce and 3 Pa. Through its 6 S, Pa shares edges with 6 Ce. That count leaves out Rb.", "The magnetic order is undecided, since the states that were compared may fill their orbitals differently."]}, "run_times": {"relaxation_and_ground_state": ["The learned potential PET-MAD, first guess at the structure, which DFT may not use (12 atoms): 9 s on 4 vCPUs (AMD EPYC).", "r²SCAN+rVV10 single point (12 atoms, 30 k-points, spin-polarised): 5.4 min on 4 vCPUs (Intel Xeon).", "r²SCAN+rVV10 single point, 15 runs (spin-polarised): from 92 s (12 atoms, 160 k-points, light settings) to 21 min (24 atoms, 80 k-points, light settings) on 16 vCPUs, summing to 1.9 h.", "r²SCAN+rVV10 single point, 2 runs (24 atoms, 147 k-points, spin-polarised): 11 to 12 min each on 32 vCPUs (Intel Xeon).", "r²SCAN+rVV10 relaxation, 3 runs (spin-polarised): from 11 min (12 atoms, 108 k-points, 6 steps) to 16 min (24 atoms, 147 k-points, 4 steps) on 16 vCPUs (Intel Xeon), summing to 42 min.", "r²SCAN+rVV10 relaxation (24 atoms, 75 k-points, spin-polarised, 9 steps): 32 min on 32 vCPUs (Intel Xeon).", "r²SCAN+rVV10 single point, 3 runs (light settings): from 10 s (12 atoms, 160 k-points) to 74 s (24 atoms, 90 k-points, spin-polarised) on 16 vCPUs (Intel Xeon), summing to 2.6 min.", "r²SCAN+rVV10 single point, with its SCF unconverged (24 atoms, 80 k-points, spin-polarised, light settings): 3.9 min on 16 vCPUs (AMD EPYC).", "r²SCAN+rVV10 single point with band energies, 3 runs (12 atoms, 294 k-points, spin-polarised): from 7.1 min (bands at 215 k-points) to 12 min (bands at 34 k-points) on 16 vCPUs, summing to 30 min.", "r²SCAN+rVV10 single point with density of states (12 atoms, 63 k-points, 504-point k-mesh for the density of states, spin-polarised): 6.0 min on 16 vCPUs (Intel Xeon).", "r²SCAN+rVV10+SOC single point with density of states (12 atoms, 63 k-points, 504-point k-mesh for the density of states): 7.9 min on 16 vCPUs (AMD EPYC).", "Together these used 85 vCPU-hours."]}}